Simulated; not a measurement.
{"formula": "MnNi7", "space_group": "Fm-3m", "property": "relaxed structure and formation energy", "method": {"name": "r²SCAN", "program": "dft", "known_error": "On magnetic metals in our tests, it missed measured formation enthalpies by 0.08 eV per atom and volumes by 2% on average. Its competing phases and elements may have used one too. Put on one zero, their energies agreed within 0.13 meV per atom in nine of ten, but about one magnetic run in fifty ended in another state."}, "notes": ["A learned potential took the relaxation's first steps, and DFT finished it. No distortion of lower symmetry was looked for, except any that an order of spins or orbitals brings, so the crystal may be unstable against one.", "The hull is built from a list of measured and predicted phases of these elements, in the same method. Most of those were relaxed by a learned potential and then loosely by DFT, which in a few left the potential's cell as it was.", "In our tests the cohesive energies of 22 transition metals missed by 0.4 eV per atom on average, and a compound carries its elements' errors in proportion.", "The states at the Fermi level are averaged over about 0.1 eV.", "A label such as Ni1 counts that element's sites, in the structure's order.", "The formation energy is relative to antiferromagnetic δ-Mn (lower in r²SCAN than its usual form) and ferromagnetic fcc Ni.", "Our list of phases has no other structure of this formula, so none was compared.", "r²SCAN can give a metal moments that are too large, or that the real one lacks, and can choose the wrong order."], "values": {"formation_energy_eV_per_atom": -0.084, "energy_above_hull_meV_per_atom": 17, "cohesive_energy_eV_per_atom": 4.56, "band_gap_eV": 0.0, "states_at_fermi_level_per_eV_per_atom": 0.92, "unenhanced_sommerfeld_coefficient_mJ_per_K2_per_mol_of_atoms": 2.16, "density_g_per_cm3": 8.92, "volume_Å3_per_atom": 10.83, "magnetic_order": "ferromagnetic", "kind_of_order_is_decided_in_this_method": true, "net_moment_μB_per_formula_unit": 8.57, "dimensions_of_bonding": 3, "is_polar": false, "nearest_neighbours_Å": {"Mn–Ni": 2.48, "Ni–Ni": 2.48}, "neighbours": {"Mn": "12 Ni at 2.48 Å [cuboctahedron]", "Ni1": "12 Ni at 2.48 Å [cuboctahedron]", "Ni2": "2 Mn at 2.48 Å and 10 Ni at 2.48 Å [cuboctahedron]"}, "lowest_mixture_of_other_formulas": [{"formula": "MnNi3", "space_group": "Pm-3m", "share_of_atoms": 0.5, "formation_energy_eV_per_atom": -0.203, "structure_is_from": "the Materials Project"}, {"formula": "Ni", "share_of_atoms": 0.5}], "energy_above_that_mixture_meV_per_atom": 17}, "structure": {"cell": {"a": 7.025}, "sites": [["Mn", "4a", 0, 0, 0], ["Ni", "4b", 0.5, 0.5, 0.5], ["Ni", "24d", 0, 0.25, 0.25]], "relaxed_in": "r²SCAN", "before_relaxation": {"source": "a calculated one from the Alexandria database", "space_group": "Fm-3m", "cell": {"a": 7.101}, "sites": [["Mn", "4a", 0, 0, 0], ["Ni", "4b", 0.5, 0.5, 0.5], ["Ni", "24d", 0, 0.25, 0.25]]}}, "notes_on_the_results": {"notes": ["The relaxed crystal is itself among the listed phases, one from Alexandria."]}, "run_times": {"relaxation_and_ground_state": ["The learned potential PET-OMat, first guess at the structure, which DFT may not use (8 atoms): 7 s on 4 vCPUs (AMD EPYC).", "r²SCAN single point, 4 runs (8 atoms, spin-polarised): from 5 s (5×5×5 k-mesh) to 10 s (1,024 k-points) on 4 vCPUs (AMD EPYC), summing to 25 s.", "r²SCAN single point, 2 runs (32 atoms, spin-polarised): 36 s (128 k-points, light settings) and 80 s (256 k-points) on 16 vCPUs (AMD EPYC).", "r²SCAN relaxation (8 atoms, 432 k-points, spin-polarised, 5 steps): 9 s on 4 vCPUs (AMD EPYC).", "r²SCAN relaxation (32 atoms, 128 k-points, spin-polarised, 6 steps): 70 s on 16 vCPUs (AMD EPYC).", "r²SCAN single point (16 atoms, 256 k-points, spin-polarised, light settings): 33 s on 4 vCPUs (AMD EPYC).", "r²SCAN single point, 3 runs (spin-polarised): from 14 s (16 atoms, 256 k-points, light settings) to 44 s (32 atoms, 128 k-points, light settings) on 16 vCPUs (AMD EPYC), summing to 84 s.", "r²SCAN relaxation (16 atoms, 256 k-points, spin-polarised, 4 steps): 52 s on 16 vCPUs (AMD EPYC).", "r²SCAN single point with band energies (8 atoms, 1,024 k-points, bands at 96 k-points, spin-polarised): 16 s on 4 vCPUs (AMD EPYC).", "Together these used 92 vCPU-minutes."]}}